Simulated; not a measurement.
{"formula": "KGd(SO4)2·H2O", "space_group": "P2_1/c", "property": "band gap", "method": {"name": "HSE06, without phonons or spin–orbit coupling", "program": "dft", "known_error": "In our tests on 19 crystals other than halides to which it gave over 6 eV, HSE06 missed the measured gap, mostly an edge of absorption, by 0.65 eV on average, and was usually too narrow."}, "notes": ["HSE06 with spin–orbit coupling isn't set up here for magnets.", "Coordinates of k are in the reciprocal axes of the conventional cell.", "The remaining notes are on the crystal's structure and ground state.", "r²SCAN can choose the wrong magnetic order, or give one to a crystal that really has none."], "caution": "The crystal's structure or ground state is in some doubt; see the notes after the results.", "structure": {"cell": {"a": 10.18, "b": 8.283, "c": 10.354, "beta": 118.96}, "sites": [["K", "4e", 0.2075, 0.1702, 0.1853], ["Gd", "4e", 0.2546, 0.6421, 0.0407], ["H", "4e", 0.3201, 0.5136, 0.4783], ["H", "4e", 0.4381, 0.5502, 0.6381], ["S", "4e", 0.051, 0.635, 0.1835], ["S", "4e", 0.4932, 0.206, 0.5959], ["O", "4e", 0.0596, 0.7407, 0.5838], ["O", "4e", 0.0827, 0.7067, 0.3257], ["O", "4e", 0.102, 0.0657, 0.3839], ["O", "4e", 0.1626, 0.5099, 0.2014], ["O", "4e", 0.3356, 0.5762, 0.564], ["O", "4e", 0.3774, 0.6173, 0.8995], ["O", "4e", 0.4006, 0.0938, 0.6298], ["O", "4e", 0.4043, 0.2143, 0.9542], ["O", "4e", 0.4466, 0.6727, 0.283]], "relaxed_in": "r²SCAN", "starting_structure": "a calculated one from the Materials Project"}, "values": {"band_gap_eV": 7.45, "gap_type": "direct", "valence_top_at": "Γ", "conduction_bottom_at": "Γ", "least_direct_gap_eV": 7.45, "band_gap_with_spin_orbit_eV": null}, "ground_state": {"method": "r²SCAN", "program": "dft", "energy_above_hull_meV_per_atom": 0, "band_gap_eV": 4.69, "magnetic_order": "ferromagnetic", "kind_of_order_is_decided_in_this_method": false}, "notes_on_the_results": {"notes": ["Both edges belong to the majority spin.", "The valence bands are as high at a point near k = (0.05, 0, 0.22), to within 0.01 eV.", "The remaining notes are on the crystal's structure and ground state.", "The magnetic order is undecided, since the lowest states are too close to rank with confidence."]}, "run_times": {"this_property": ["HSE06 single point with band energies (60 atoms, 8 k-points, bands at 7 k-points, spin-polarised): 85 s on 32 vCPUs (AMD EPYC)."]}}